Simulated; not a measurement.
{"material": "amorphous B₆₄Si₁₉Al₁₇ oxynitride with 5% N", "nominal_atomic_percent": {"Al": 6.65, "B": 25.04, "N": 3.04, "O": 57.83, "Si": 7.43}, "how_its_cells_were_made": "The learned potential PET-MAD-S 1.6 cooled 6 melts of about 100 atoms (starting temperature 3000 to 4100 K) at 83 to 110 K/ps, with its pressure corrected to DFT's, to 45% of their starting temperature, and then to 300 K in a few ps. VASP, in r²SCAN+rVV10 without spin, then relaxed each glass's atoms and volume at 0 K. Springs kept the hot anions from pairing. So fast a quench leaves more disorder than a real glass has, and the composition may really crystallise or unmix.", "caution": "Some of these results are doubtful; see the notes after them.", "cell": "Number 2 of 6. One cell's values scatter about the glass's.", "atoms_in_the_cell": {"Al": 6, "B": 25, "N": 3, "O": 58, "Si": 8}, "structure": {"method": "A learned potential's quench, last relaxed in r²SCAN+rVV10 by our DFT code.", "cubic_cell_side_angstrom": 11.081, "positions_angstrom": {"Al": [[5.66, 9.14, 8.28], [7.35, 5.21, 10.3], [9.25, 10.05, 3.79], [3.61, 3.52, 3.35], [9.16, 4.98, 1.94], [6.38, 1.33, 0.73]], "B": [[8.76, 4.7, 4.68], [7.61, 0.84, 2.62], [5.87, 4.55, 8.25], [1.33, 1.44, 7.63], [4.49, 3.85, 6.12], [1.1, 3.97, 9.82], [2.14, 0.11, 5.69], [10.16, 4.25, 11.08], [1.12, 3.85, 7.34], [8.41, 7.42, 2.62], [1.58, 8.39, 7.4], [6.14, 0.56, 7.71], [1.67, 8.86, 5.13], [4.67, 6.67, 8.43], [0.06, 5.07, 5.42], [2.65, 6.56, 0.59], [2.56, 7.38, 9.43], [8.55, 8.25, 5.93], [0.98, 10.65, 3.44], [4.13, 6.79, 4.05], [1.63, 6.62, 4.27], [3.28, 3.24, 10.73], [6.91, 2.47, 9.26], [2.49, 1.11, 9.76], [10.14, 8.05, 7.73]], "N": [[6.68, 1.61, 8.21], [5.17, 4.05, 7.19], [1.94, 3.82, 10.98]], "O": [[9.24, 9.19, 5.26], [9.11, 7.56, 6.97], [5.01, 0.37, 0.42], [0.52, 5.83, 4.37], [2.68, 10.97, 10.26], [4.52, 10.35, 3.27], [4.78, 9.45, 9.74], [2.07, 7.3, 10.69], [8.83, 4.46, 0.22], [1.36, 10.23, 4.87], [5.68, 5.76, 8.87], [4.17, 7.78, 3.11], [5.22, 6.4, 4.77], [3.39, 2.12, 9.97], [8.5, 8.88, 2.55], [8.18, 6.59, 9.78], [1.8, 6.0, 1.54], [4.96, 7.69, 7.64], [1.96, 3.65, 2.72], [10.82, 4.35, 1.26], [9.34, 6.7, 2.0], [1.62, 4.12, 8.58], [3.77, 3.6, 5.1], [8.24, 8.89, 11.05], [6.92, 3.92, 9.02], [7.63, 11.06, 1.36], [6.86, 1.9, 2.33], [2.07, 8.36, 8.63], [3.18, 0.66, 5.08], [1.37, 1.4, 8.98], [0.27, 8.17, 7.09], [6.1, 8.91, 1.64], [2.36, 8.66, 6.28], [4.03, 1.89, 2.9], [6.43, 5.32, 0.67], [4.63, 4.7, 2.6], [8.26, 0.38, 3.67], [7.63, 5.28, 5.22], [3.44, 6.42, 8.99], [0.96, 2.55, 6.92], [2.02, 0.12, 2.8], [9.91, 8.4, 9.02], [0.91, 4.88, 6.49], [3.61, 9.33, 1.02], [10.79, 4.07, 9.92], [2.91, 6.19, 4.35], [10.82, 10.44, 3.12], [4.42, 3.74, 0.17], [7.32, 6.9, 3.2], [7.26, 7.89, 5.57], [1.36, 8.0, 4.17], [8.81, 4.24, 3.41], [1.66, 0.31, 6.92], [3.99, 6.33, 0.61], [5.58, 10.58, 7.24], [9.87, 4.61, 5.5], [7.12, 2.21, 10.56], [7.33, 8.92, 8.63]], "Si": [[8.36, 8.16, 9.57], [1.44, 4.42, 1.45], [6.82, 6.59, 4.73], [4.6, 9.07, 2.26], [3.51, 0.52, 3.45], [4.9, 5.05, 1.06], [7.56, 9.44, 1.27], [4.07, 10.31, 10.86]]}}, "density": {"method": "The volume that VASP's r²SCAN+rVV10 gave after the learned potential's quench.", "known_error": "It was 4% from the measured density (root mean square) in 45 oxide glasses and dense films.", "g_per_cm3": 1.99}, "thermal_conductivity": {"method": "Calculated by the harmonic theory of Allen and Feldman, in r²SCAN+rVV10 without spin, by our plane-wave PAW DFT code. That relaxed the cell's atoms again at its volume, to 0.003 eV/Å, and found its force constants by perturbation theory, at 500 eV and Γ. They were interpolated to 4×4×4 wavevectors, with the long-ranged forces of the Born charges. A mode's diffusivity sums its couplings to the others by the heat flux, and we gave that sum's delta function a Gaussian's standard deviation of 1.8 meV, which is four spacings of the lower half of the modes. The modes have Bose–Einstein statistics, and the structure is frozen at every temperature. Anharmonicity, the long free paths of sound waves, any electrons' heat and a film's interfaces are left out.", "known_error": "It usually reads low, and it failed its check on films. For about 55 bulk oxide glasses at room temperature, it gave a median 0.8 of the measured value, and 0.65 to 1.1 for eight in ten. About a quarter of those were measured as diffusivities, which we multiplied by our own heat capacities. For 19 oxide and nitride films the median was 0.8 too, but that range was 0.5 to 1.6, and it predicted the changes between one laboratory's films no better than assuming none. In–Zn and In–Ga–Zn oxides read 0.45 to 0.75, and no oxide of Hf or Zr could be checked. Other temperatures are nearly unchecked, and the cold values can be much lower still, as Si₃N₄'s was at 100 K.", "at_300_k_w_per_m_k": 0.602, "along_x_y_and_z_at_300_k_w_per_m_k": [0.61, 0.582, 0.616], "by_temperature_w_per_m_k": {"100 K": 0.296, "150 K": 0.4, "200 K": 0.483, "250 K": 0.549, "300 K": 0.602, "400 K": 0.681, "500 K": 0.734, "600 K": 0.771}}, "dielectric_response": {"method": "Perturbation theory in r²SCAN+rVV10 by our DFT code, on a shifted 2×2×2 mesh, with the ions' part from the harmonic modes at Γ. One soft mode can dominate that part in a cell.", "known_error": "These weren't themselves checked against measurements. In 356 oxide cells both constants were a median 2% above those of a method in VASP, whose static constant erred by about 25% against measured oxides. That one was 1.6 to 1.8 times too high for five of nine films with much La or Zr, and only 0.4 to 0.6 of the four highest measured constants, those of Nb₂O₅, SrTa₂O₆, LaLuO₃ and a bismuth borate.", "electronic_dielectric_constant": 2.2, "static_dielectric_constant": 4.55, "mean_born_charges_e": {"Al": 2.74, "B": 2.15, "N": -1.74, "O": -1.55, "Si": 3.15}}, "notes_on_the_results": {"caution": ["In this cell, as last relaxed in r²SCAN+rVV10 by our DFT code, boron has only two neighbours within 2 Å at 2 of 25 sites. The learned potential's fast quench often leaves such atoms, which a real glass needn't have. In r²SCAN+rVV10, cells with them typically have a harmonic mode at 1,800 to 2,100 cm⁻¹, which cells without them lack."]}, "run_times": ["r²SCAN+rVV10 relaxation, perturbation theory with a field and Allen–Feldman sums in our DFT code (100 atoms): 406 s on 16 vCPUs (AMD EPYC)."]}